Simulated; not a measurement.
{"formula": "C11H14N2O5", "space_group": "P2_1", "property": "electric field gradients and quadrupole couplings", "method": {"name": "r²SCAN+rVV10", "program": "dft", "known_error": "In our tests on 74 crystals, 83 quadrupole couplings of various elements lay typically 10% from the measured ones, and within 25% four times in five, though small ones can be far off."}, "notes": ["The gradients are for atoms at rest. Vzz is the tensor's principal value of largest size. A coupling is the size of eQVzz/h, for the isotope's tabulated quadrupole moment Q (Stone, IAEA, INDC(NDS)-0833, 2021). A site's number counts its element's sites in the structure's order.", "Our tests had no ²H, and no ¹⁴N in a molecule. Where water or a CH₃, NH₃ or NH₄ group turns, a measured coupling is an average, and can be far smaller.", "The remaining notes are on the crystal's structure and ground state.", "In a crystal of molecules, the gap in r²SCAN+rVV10 was typically 35 to 45% narrower than by G₀W₀ in our tests."], "caution": "Some of these results are doubtful; see the notes after them.", "structure": {"cell": {"a": 7.117, "b": 5.249, "c": 15.113, "beta": 90.55}, "sites": [["C", "2a", -0.0046, 0, 0.0929], ["C", "2a", 0.1906, 0.9374, 0.2656], ["C", "2a", 0.2024, 0.9671, 0.1161], ["C", "2a", 0.2138, 0.93, 0.4326], ["C", "2a", 0.2473, 0.6765, 0.2293], ["C", "2a", 0.2472, 0.9702, 0.7094], ["C", "2a", 0.313, 0.989, 0.3466], ["C", "2a", 0.3338, 0.0596, 0.0452], ["C", "2a", 0.361, 0.3349, 0.6212], ["C", "2a", 0.4224, 0.9729, 0.7572], ["C", "2a", 0.4444, 0.6437, 0.2655], ["H", "2a", 0.0384, 0.7027, 0.9081], ["H", "2a", 0.0361, 0.417, 0.9715], ["H", "2a", 0.0416, 0.9593, 0.2794], ["H", "2a", 0.0927, 0.4086, 0.8576], ["H", "2a", 0.1022, 0.0718, 0.4406], ["H", "2a", 0.1023, 0.1631, 0.6105], ["H", "2a", 0.1573, 0.5194, 0.2499], ["H", "2a", 0.1918, 0.5832, 0.4783], ["H", "2a", 0.3124, 0.9458, 0.488], ["H", "2a", 0.3042, 0.9642, -0.0175], ["H", "2a", 0.316, 0.2645, 0.0366], ["H", "2a", 0.3611, 0.1865, 0.348], ["H", "2a", 0.4488, 0.832, 0.8078], ["H", "2a", 0.4787, 0.0198, 0.065], ["O", "2a", 0.1182, 0.8187, 0.7202], ["O", "2a", 0.1345, 0.681, 0.4299], ["O", "2a", 0.2406, 0.7019, 0.1357], ["O", "2a", 0.2471, 0.0993, 0.1954], ["O", "2a", 0.339, 0.4941, 0.5621], ["N", "2a", 0.2286, 0.1601, 0.6445], ["N", "2a", 0.4743, 0.8197, 0.3311]], "relaxed_in": "r²SCAN+rVV10", "starting_structure": "a measured one from the Crystallography Open Database"}, "values": {"sites": {"C1": {"Vzz_1e21_V_per_m2": 0.59, "asymmetry": 0.21}, "C2": {"Vzz_1e21_V_per_m2": 3.57, "asymmetry": 0.47}, "C3": {"Vzz_1e21_V_per_m2": 3.82, "asymmetry": 1.0}, "C4": {"Vzz_1e21_V_per_m2": 3.74, "asymmetry": 0.36}, "C5": {"Vzz_1e21_V_per_m2": 3.38, "asymmetry": 0.76}, "C6": {"Vzz_1e21_V_per_m2": -3.15, "asymmetry": 0.94}, "C7": {"Vzz_1e21_V_per_m2": 3.64, "asymmetry": 0.18}, "C8": {"Vzz_1e21_V_per_m2": 0.69, "asymmetry": 0.34}, "C9": {"Vzz_1e21_V_per_m2": 2.1, "asymmetry": 0.6}, "C10": {"Vzz_1e21_V_per_m2": 1.0, "asymmetry": 0.82}, "C11": {"Vzz_1e21_V_per_m2": -3.57, "asymmetry": 0.66}, "H1": {"Vzz_1e21_V_per_m2": 2.82, "asymmetry": 0.03, "isotope": "2H", "quadrupole_coupling_size_MHz": 0.195, "highest_NQR_line_MHz": 0.148}, "H2": {"Vzz_1e21_V_per_m2": 2.85, "asymmetry": 0.03, "isotope": "2H", "quadrupole_coupling_size_MHz": 0.197, "highest_NQR_line_MHz": 0.149}, "H3": {"Vzz_1e21_V_per_m2": 2.64, "asymmetry": 0.06, "isotope": "2H", "quadrupole_coupling_size_MHz": 0.182, "highest_NQR_line_MHz": 0.14}, "H4": {"Vzz_1e21_V_per_m2": 2.82, "asymmetry": 0.05, "isotope": "2H", "quadrupole_coupling_size_MHz": 0.195, "highest_NQR_line_MHz": 0.148}, "H5": {"Vzz_1e21_V_per_m2": 2.61, "asymmetry": 0.08, "isotope": "2H", "quadrupole_coupling_size_MHz": 0.18, "highest_NQR_line_MHz": 0.138}, "H6": {"Vzz_1e21_V_per_m2": 2.68, "asymmetry": 0.16, "isotope": "2H", "quadrupole_coupling_size_MHz": 0.185, "highest_NQR_line_MHz": 0.146}, "H7": {"Vzz_1e21_V_per_m2": 2.55, "asymmetry": 0.06, "isotope": "2H", "quadrupole_coupling_size_MHz": 0.176, "highest_NQR_line_MHz": 0.134}, "H8": {"Vzz_1e21_V_per_m2": 3.32, "asymmetry": 0.17, "isotope": "2H", "quadrupole_coupling_size_MHz": 0.23, "highest_NQR_line_MHz": 0.182}, "H9": {"Vzz_1e21_V_per_m2": 2.69, "asymmetry": 0.06, "isotope": "2H", "quadrupole_coupling_size_MHz": 0.186, "highest_NQR_line_MHz": 0.142}, "H10": {"Vzz_1e21_V_per_m2": 2.84, "asymmetry": 0.03, "isotope": "2H", "quadrupole_coupling_size_MHz": 0.196, "highest_NQR_line_MHz": 0.149}, "H11": {"Vzz_1e21_V_per_m2": 2.78, "asymmetry": 0.03, "isotope": "2H", "quadrupole_coupling_size_MHz": 0.192, "highest_NQR_line_MHz": 0.146}, "H12": {"Vzz_1e21_V_per_m2": 2.66, "asymmetry": 0.05, "isotope": "2H", "quadrupole_coupling_size_MHz": 0.184, "highest_NQR_line_MHz": 0.14}, "H13": {"Vzz_1e21_V_per_m2": 2.96, "asymmetry": 0.08, "isotope": "2H", "quadrupole_coupling_size_MHz": 0.204, "highest_NQR_line_MHz": 0.157}, "H14": {"Vzz_1e21_V_per_m2": 2.82, "asymmetry": 0.02, "isotope": "2H", "quadrupole_coupling_size_MHz": 0.195, "highest_NQR_line_MHz": 0.147}, "O1": {"Vzz_1e21_V_per_m2": -14.7, "asymmetry": 0.25, "isotope": "17O", "quadrupole_coupling_size_MHz": 9.13, "highest_NQR_line_MHz": 2.7}, "O2": {"Vzz_1e21_V_per_m2": 15.7, "asymmetry": 0.99, "isotope": "17O", "quadrupole_coupling_size_MHz": 9.71, "highest_NQR_line_MHz": 2.57}, "O3": {"Vzz_1e21_V_per_m2": -19.7, "asymmetry": 0.9, "isotope": "17O", "quadrupole_coupling_size_MHz": 12.2, "highest_NQR_line_MHz": 3.28}, "O4": {"Vzz_1e21_V_per_m2": -18.6, "asymmetry": 0.86, "isotope": "17O", "quadrupole_coupling_size_MHz": 11.5, "highest_NQR_line_MHz": 3.12}, "O5": {"Vzz_1e21_V_per_m2": -12.8, "asymmetry": 0.74, "isotope": "17O", "quadrupole_coupling_size_MHz": 7.94, "highest_NQR_line_MHz": 2.19}, "N1": {"Vzz_1e21_V_per_m2": -5.84, "asymmetry": 0.51, "Vzz_axis": "at 89° to the line to its nearest atom, an H", "isotope": "14N", "quadrupole_coupling_size_MHz": 2.89, "highest_NQR_line_MHz": 2.53}, "N2": {"Vzz_1e21_V_per_m2": -6.93, "asymmetry": 0.06, "Vzz_axis": "at 89° to its shortest bond (to C)", "isotope": "14N", "quadrupole_coupling_size_MHz": 3.42, "highest_NQR_line_MHz": 2.62}}}, "ground_state": {"method": "r²SCAN+rVV10", "program": "dft", "energy_above_hull_meV_per_atom": 192, "magnetic_order": "none"}, "notes_on_the_results": {"notes": ["By Löwdin's projections, N1's p orbital along the axis of Vzz holds 1.56 electrons, and the two across it 1.26 each on average; N2's p orbital along the axis of Vzz holds 1.53 electrons, and the two across it 1.19 each on average. These counts move charge from anions to cations, so they compare only between sites with like neighbours, and to about 0.03 electron. In our tests such counts followed large changes of a gradient, but not always those of about 10%.", "Where the asymmetry is near 1, Vzz's sign and axis say little.", "The remaining notes are on the crystal's structure and ground state.", "Its volume ends 7% smaller than in the measured structure from which it began. The calculation leaves out thermal and zero-point expansion."]}, "run_times": {"this_property": ["r²SCAN+rVV10 single point with electric field gradients (64 atoms, 72 k-points): 39 s on 16 vCPUs (Intel Xeon).", "r²SCAN+rVV10 single point (64 atoms, 72 k-points): 65 s on 16 vCPUs (Intel Xeon).", "Together these used 28 vCPU-minutes."]}}